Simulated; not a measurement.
{"formula": "MnFe2O4", "space_group": "Fd-3m", "property": "a calculation that gave no result", "of": "the bulk modulus, at the volume where the RPA's energy is least", "method": {"name": "the RPA on the bulk modulus, starting from the crystal as relaxed in r²SCAN+U (U = 1.7 eV on Mn and 2.5 eV on Fe)", "program": "Our DFT code; VASP 6.6.1", "in_general": "Exact exchange plus correlation in the random-phase approximation (RPA), on r²SCAN's orbitals, at five volumes, without vibrations. The ground state's own method gives the curve's shape. Against measurements listed by Goldzak et al. (2022) and Levämäki et al. (2014), it missed on average by 2% for seven simple insulators, 4% for ten nonmagnetic transition metals and 7% for five soft metals. r²SCAN missed by 3, 8 and 6%. VASP gives the exchange and correlation energies, or our DFT code for a soft metal, and in a check the other repeats them. Our own scripts choose the cells, combine and extrapolate the runs, and fit the curve.", "caveats": ["It is calculated as a normal spinel, with all the Mn on the tetrahedral sites. Real samples are partly inverted."]}, "notes": ["Its times may leave out other runs that it had begun."], "structure": {"origin_choice": 2, "cell": {"a": 8.532}, "sites": [["Mn", "8a", 0.125, 0.125, 0.125], ["Fe", "16d", 0.5, 0.5, 0.5], ["O", "32e", 0.2613, 0.2613, 0.2613]], "relaxed_in": "r²SCAN+U (U = 1.7 eV on Mn and 2.5 eV on Fe)", "starting_structure": "a measured one from the Crystallography Open Database"}, "notes_on_the_results": {"notes": ["The calculation failed at 2 of its 5 volumes, as at 10.04 Å³ per atom. Started afresh, as the RPA's runs are, r²SCAN didn't reach the state that it was relaxed in. It gave up to 4.0 μB on an atom, and no gap."]}, "run_times": {"this_calculation": ["Our DFT code, r²SCAN+U relaxation in a fixed cell, 5 runs (14 atoms, 6×6×6 k-mesh, spin-polarised): from 15 s (1 step) to 34 s (4 steps) on 16 vCPUs, summing to 2.3 min."]}}